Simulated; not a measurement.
{"material": "NbIr on β-Ga₂O₃(001)", "family": "contacts to zinc oxide and gallium oxide", "design": {"semiconductor": "beta-Ga2O3", "face": "(001)", "contact": "NbIr"}, "name": "NbIr on β-Ga₂O₃(001)", "semiconductor": "beta-Ga2O3", "semiconductor_face": "(001)", "contact": "NbIr", "contact_structure": "relaxed from COD 2310164", "contact_space_group": "P4/mmm", "spin": "none, so any magnetic order is left out", "terminating_element": null, "segregated_element": null, "method": "Periodic cells of alternating semiconductor and contact, each with two interfaces and its own orientation of the contact, which takes the strain. The learned potential PET-MAD chose each cell's endings and arrangement. The DFT code then relaxed all but the semiconductor's middle in r²SCAN (PAW, 480 eV). A barrier joins r²SCAN's Fermi level to the bulk's HSE06 band edges through the electrostatic potential in that middle. It and the interface energy are means of the cell's two interfaces. The interface energy is against the bulk semiconductor and the strained contact, whose strain energy is the learned potential's, at the chemical potentials given, which are in the middle of any range that is left free, and against the pure element for any added atoms. That with no reservoir has each cell at the potentials that favour it least, of those that the two crystals allow. A relaxation has settled once its forces are under 0.12 eV/Å and the next step promises under 0.03 eV, or once they are under 0.35 eV/Å and two steps have gained under 0.03 eV.", "check_against_measurements": {"summary": "This method failed its comparison with measurements on such contacts. Against published electron barriers of 28 contacts on ZnO and β-Ga₂O₃, it was 0.57 eV off (root mean square), and 0.28 eV too low on average. The difference between two contacts was 0.75 eV off, which is worse than the 0.25 eV of predicting none, as it makes barriers vary with the metal far more than measured ones do. Compounds and interface energies are unchecked. That comparison came before the search was made to favour stoichiometric faces, and a rerun of most of its cases was still worse than predicting none. The calculated gaps of ZnO and β-Ga₂O₃ are only 2.50 and 4.19 eV, against a measured 3.35 (as quoted in Allen's thesis, University of Canterbury, 2008) and 4.88 (as quoted by Mock et al., Physical Review B 96, 245205, 2017), so hole barriers are probably too low. So these values are this method's, and aren't known to be a real contact's.", "properties": {}}, "notes": ["with one cell, the barrier is that of the arrangement found, and another search could give a different one", "every interface is clean and at 0 K; the search lets the outer 3 to 4 Å of each crystal mix, which for a reactive metal can take up most or all of the contact, as that may be only 11 Å thick", "the search is short and can miss the lowest arrangement, and the barriers have no image lowering or band bending", "the k-mesh is shifted to leave out the zone's centre, so states at a band's very edge aren't sampled; a negative barrier means that the Fermi level lies in the band, and its size is rough", "in choosing the cells, any more or less O than a stoichiometric face has was priced at whichever end of the semiconductor's range of chemical potentials favours it least"], "caution": "Some of these results are doubtful; see the notes after them.", "electron_barrier_eV": -0.08, "hole_barrier_eV": 4.26, "hse06_band_gap_eV": 4.19, "interface_energy_J_per_m2": 0.02, "interface_energy_with_no_reservoir_J_per_m2": 1.4, "values_are": "means over the cells", "cells_without_a_result": 0, "barrier_standard_error_eV": 0.27, "barrier_standard_error_is": "from the 0.27 eV by which such a contact's cells usually scatter", "chemical_potentials_against_the_elements_eV": {"Ga": -2.61, "O": -1.74, "Nb": -0.59, "Ir": -0.59}, "cells": [{"contact_face": "(001)", "contact_strains_percent": [3.1, -2.0], "area_angstrom2": 74.5, "formula": "Ga66Ir27Nb34O104", "electron_barrier_eV": -0.08, "hole_barrier_eV": 4.26, "interface_energy_J_per_m2": 0.02, "k_mesh": [4, 2, 1], "largest_force_eV_per_angstrom": 0.096, "relaxation_settled": true, "thickest_mixed_layer_angstrom": 0.7, "contact_atoms": 61, "contact_atoms_over_3.6_angstrom_from_the_semiconductors": 27, "structure_from_the_learned_potential": {"lattice_angstrom": [[-1.519, 6.128, 0.0], [-12.153, 0.0, 0.0], [-3.083, 0.232, 37.341]], "species": ["Ir", "Ir", "Ir", "Ir", "Ir", "Ir", "Ir", "Ir", "Ir", "Ga", "Nb", "Nb", "Nb", "Nb", "Nb", "Nb", "Nb", "Nb", "O", "O", "O", "O", "O", "O", "O", "O", "O", "Ga", "Ga", "Ga", "Ga", "O", "O", "O", "Ga", "Ga", "Ga", "Ga", "O", "O", "O", "O", "O", "O", "O", "O", "Ga", "Ga", "Ga", "Ga", "O", "O", "O", "O", "Ga", "Ga", "Ga", "Ga", "O", "O", "O", "O", "O", "O", "O", "O", "Ga", "Ga", "Ga", "Ga", "O", "O", "O", "O", "Ga", "Ga", "Ga", "Ga", "O", "O", "O", "O", "O", "O", "O", "O", "Ga", "Ga", "Ga", "Ga", "O", "O", "O", "O", "Ga", "Ga", "Ga", "Ga", "O", "O", "O", "O", "O", "O", "O", "O", "Ga", "Ga", "Ga", "Ga", "O", "O", "O", "O", "Ga", "Ga", "Ga", "Ga", "O", "O", "O", "O", "O", "O", "O", "O", "Ga", "Ga", "Ga", "Ga", "O", "O", "O", "O", "Ga", "Ga", "Ga", "Ga", "O", "O", "O", "O", "O", "O", "O", "O", "Ga", "Ga", "Ga", "Ga", "O", "O", "O", "O", "Ga", "Ga", "Ga", "Ga", "O", "O", "O", "O", "O", "O", "O", "O", "Ga", "Ga", "Ga", "Ga", "O", "O", "O", "Ga", "Ga", "Ga", "Ga", "O", "O", "O", "O", "O", "O", "O", "O", "O", "Nb", "Nb", "Nb", "Nb", "Nb", "Nb", "Nb", "Nb", "Ga", "Ir", "Ir", "Ir", "Ir", "Ir", "Ir", "Ir", "Ir", "Ir", "Nb", "Nb", "Nb", "Nb", "Nb", "Nb", "Nb", "Nb", "Nb", "Ir", "Ir", "Ir", "Ir", "Ir", "Ir", "Ir", "Ir", "Ir", "Nb", "Nb", "Nb", "Nb", "Nb", "Nb", "Nb", "Nb", "Nb"], "cartesian_positions_angstrom": [[-11.596, 0.868, -14.907], [-8.642, 0.149, -14.884], [-10.894, 3.674, -14.887], [-7.969, 2.942, -14.857], [-1.517, 4.338, -14.783], [-2.214, 1.546, -14.743], [-4.404, 4.999, -14.727], [-5.138, 2.204, -14.703], [-7.334, 5.66, -14.66], [-9.779, 1.895, -13.44], [-6.171, 3.911, -13.067], [-3.187, 3.272, -13.068], [-12.37, 2.656, -12.924], [-9.2, 4.595, -12.889], [-7.132, 1.065, -12.86], [-4.1, 0.537, -12.783], [-2.717, 6.087, -12.74], [-12.114, 5.515, -12.713], [-1.571, 4.018, -11.797], [-10.908, 3.999, -11.744], [-4.652, 3.8, -11.688], [-7.65, 3.862, -11.673], [-7.543, 0.128, -10.963], [-4.506, 0.234, -10.824], [-1.521, 0.073, -10.749], [-10.651, 0.023, -10.726], [-12.21, 2.281, -10.147], [-1.549, 3.371, -10.054], [-10.682, 3.3, -10.052], [-4.594, 3.251, -9.953], [-7.646, 3.25, -9.957], [-9.18, 2.269, -9.952], [-3.024, 2.319, -9.903], [-6.124, 2.256, -9.875], [-9.116, 0.367, -9.627], [-6.07, 0.362, -9.622], [-12.144, 0.401, -9.556], [-3.017, 0.413, -9.535], [-7.592, 4.695, -8.84], [-10.608, 4.673, -8.844], [-4.574, 4.684, -8.812], [-1.527, 4.68, -8.792], [-7.613, 0.599, -8.212], [-4.553, 0.61, -8.165], [-10.65, 0.617, -8.159], [-1.51, 0.618, -8.156], [-9.119, 4.867, -7.4], [-12.156, 4.88, -7.395], [-6.075, 4.871, -7.383], [-3.039, 4.866, -7.378], [-12.147, 2.935, -7.245], [-9.102, 2.932, -7.2], [-6.081, 2.932, -7.178], [-3.047, 2.936, -7.17], [-7.596, 1.916, -6.829], [-10.629, 1.947, -6.822], [-1.515, 1.956, -6.816], [-4.562, 1.931, -6.808], [-1.517, 5.217, -6.265], [-10.635, 5.215, -6.277], [-7.601, 5.228, -6.276], [-4.558, 5.23, -6.266], [-10.635, 1.497, -5.063], [-7.597, 1.48, -5.065], [-4.56, 1.479, -5.053], [-1.515, 1.495, -5.062], [-1.519, 4.751, -4.484], [-10.634, 4.751, -4.484], [-7.596, 4.751, -4.484], [-4.557, 4.751, -4.484], [-12.153, 3.757, -4.196], [-9.115, 3.757, -4.196], [-6.076, 3.757, -4.196], [-3.038, 3.757, -4.196], [-12.153, 1.848, -3.866], [-9.115, 1.848, -3.866], [-6.076, 1.848, -3.866], [-3.038, 1.848, -3.866], [-1.519, 6.085, -3.178], [-10.634, 6.085, -3.178], [-7.596, 6.085, -3.178], [-4.557, 6.085, -3.178], [-10.634, 2.013, -2.462], [-7.596, 2.013, -2.462], [-4.557, 2.013, -2.462], [-1.519, 2.013, -2.462], [-10.634, 0.123, -1.775], [-7.596, 0.123, -1.775], [-4.557, 0.123, -1.775], [-1.519, 0.123, -1.775], [-12.153, 4.341, -1.445], [-9.115, 4.341, -1.445], [-6.076, 4.341, -1.445], [-3.038, 4.341, -1.445], [-10.634, 3.348, -1.156], [-7.596, 3.348, -1.156], [-4.557, 3.348, -1.156], [-1.519, 3.348, -1.156], [-12.153, 0.476, -0.616], [-9.115, 0.476, -0.616], [-6.076, 0.476, -0.616], [-3.038, 0.476, -0.616], [-10.634, 2.88, 0.616], [-7.596, 2.88, 0.616], [-4.557, 2.88, 0.616], [-1.519, 2.88, 0.616], [-12.153, 0.008, 1.156], [-9.115, 0.008, 1.156], [-6.076, 0.008, 1.156], [-3.038, 0.008, 1.156], [-12.153, 5.143, 1.445], [-9.115, 5.143, 1.445], [-6.076, 5.143, 1.445], [-3.038, 5.143, 1.445], [-12.153, 3.233, 1.775], [-9.115, 3.233, 1.775], [-6.076, 3.233, 1.775], [-3.038, 3.233, 1.775], [-12.153, 1.343, 2.462], [-9.115, 1.343, 2.462], [-6.076, 1.343, 2.462], [-3.038, 1.343, 2.462], [-10.634, 3.399, 3.178], [-7.596, 3.399, 3.178], [-4.557, 3.399, 3.178], [-1.519, 3.399, 3.178], [-10.634, 1.509, 3.866], [-7.596, 1.509, 3.866], [-4.557, 1.509, 3.866], [-1.519, 1.509, 3.866], [-12.153, 5.727, 4.196], [-9.115, 5.727, 4.196], [-6.076, 5.727, 4.196], [-3.038, 5.727, 4.196], [-10.634, 4.734, 4.484], [-7.596, 4.734, 4.484], [-4.557, 4.734, 4.484], [-1.519, 4.734, 4.484], [-12.152, 1.877, 5.065], [-9.114, 1.859, 5.064], [-6.081, 1.86, 5.063], [-3.036, 1.878, 5.054], [-10.633, 4.27, 6.277], [-7.597, 4.267, 6.265], [-4.558, 4.254, 6.266], [-1.514, 4.257, 6.277], [-6.079, 1.402, 6.817], [-3.032, 1.426, 6.809], [-9.118, 1.411, 6.823], [-12.152, 1.441, 6.83], [-4.547, 0.421, 7.169], [-1.514, 0.423, 7.173], [-10.646, 0.424, 7.199], [-7.601, 0.423, 7.246], [-6.076, 4.619, 7.379], [-3.041, 4.614, 7.384], [-9.112, 4.606, 7.394], [-12.15, 4.619, 7.4], [-6.086, 2.739, 8.157], [-9.098, 2.742, 8.159], [-3.042, 2.748, 8.164], [-12.134, 2.76, 8.209], [-7.588, 4.806, 8.792], [-4.542, 4.799, 8.812], [-10.661, 4.812, 8.841], [-1.522, 4.79, 8.842], [-4.579, 2.944, 9.535], [-7.606, 2.959, 9.558], [-1.524, 2.992, 9.621], [-10.633, 2.991, 9.626], [-1.473, 1.097, 9.864], [-4.571, 1.038, 9.903], [-10.568, 1.09, 9.949], [-12.102, 0.109, 9.958], [-3.002, 0.104, 9.954], [-9.068, 0.058, 10.048], [-7.568, 6.118, 10.05], [-7.54, 1.079, 10.149], [-9.098, 3.341, 10.725], [-6.074, 3.284, 10.754], [-3.091, 3.116, 10.825], [-12.208, 3.217, 10.961], [-1.457, 5.631, 11.676], [-4.458, 5.688, 11.689], [-10.362, 5.486, 11.741], [-7.544, 5.48, 11.797], [-9.15, 3.97, 12.713], [-6.387, 3.4, 12.74], [-3.481, 2.831, 12.784], [-12.613, 2.309, 12.866], [-12.059, 4.907, 12.901], [-7.384, 0.707, 12.918], [-4.406, 0.097, 13.061], [-2.933, 5.583, 13.071], [-9.968, 1.476, 13.44], [-1.775, 3.84, 14.668], [-2.452, 1.165, 14.708], [-4.706, 4.502, 14.725], [-5.38, 1.824, 14.744], [-7.593, 5.163, 14.781], [-11.776, 0.429, 14.856], [-10.364, 5.826, 14.891], [-11.101, 3.224, 14.885], [-8.148, 2.502, 14.91], [-9.977, 1.448, 16.746], [-0.74, 2.14, 16.755], [-3.554, 2.825, 16.718], [-6.382, 3.516, 16.761], [-9.299, 4.182, 16.802], [-12.244, 4.84, 16.775], [-2.934, 5.546, 16.73], [-4.204, 0.122, 16.703], [-7.037, 0.783, 16.752], [-10.392, 5.888, 18.646], [-11.76, 0.449, 18.667], [-2.484, 1.131, 18.682], [-5.336, 1.801, 18.672], [-8.188, 2.471, 18.662], [-11.064, 3.153, 18.678], [-1.798, 3.842, 18.698], [-4.67, 4.528, 18.677], [-7.521, 5.201, 18.667], [-9.931, 1.46, 20.585], [-0.692, 2.151, 20.596], [-3.632, 2.819, 20.589], [-6.468, 3.477, 20.639], [-9.258, 4.181, 20.615], [-12.098, 4.889, 20.569], [-2.888, 5.547, 20.539], [-4.287, 0.085, 20.579], [-7.121, 0.775, 20.618]]}, "structure_relaxed_in_r2scan": {"lattice_angstrom": [[-1.519, 6.128, 0.0], [-12.153, 0.0, 0.0], [-3.052, 0.285, 37.385]], "species": ["Ir", "Ir", "Ir", "Ir", "Ir", "Ir", "Ir", "Ir", "Ir", "Ga", "Nb", "Nb", "Nb", "Nb", "Nb", "Nb", "Nb", "Nb", "O", "O", "O", "O", "O", "O", "O", "O", "O", "Ga", "Ga", "Ga", "Ga", "O", "O", "O", "Ga", "Ga", "Ga", "Ga", "O", "O", "O", "O", "O", "O", "O", "O", "Ga", "Ga", "Ga", "Ga", "O", "O", "O", "O", "Ga", "Ga", "Ga", "Ga", "O", "O", "O", "O", "O", "O", "O", "O", "Ga", "Ga", "Ga", "Ga", "O", "O", "O", "O", "Ga", "Ga", "Ga", "Ga", "O", "O", "O", "O", "O", "O", "O", "O", "Ga", "Ga", "Ga", "Ga", "O", "O", "O", "O", "Ga", "Ga", "Ga", "Ga", "O", "O", "O", "O", "O", "O", "O", "O", "Ga", "Ga", "Ga", "Ga", "O", "O", "O", "O", "Ga", "Ga", "Ga", "Ga", "O", "O", "O", "O", "O", "O", "O", "O", "Ga", "Ga", "Ga", "Ga", "O", "O", "O", "O", "Ga", "Ga", "Ga", "Ga", "O", "O", "O", "O", "O", "O", "O", "O", "Ga", "Ga", "Ga", "Ga", "O", "O", "O", "O", "Ga", "Ga", "Ga", "Ga", "O", "O", "O", "O", "O", "O", "O", "O", "Ga", "Ga", "Ga", "Ga", "O", "O", "O", "Ga", "Ga", "Ga", "Ga", "O", "O", "O", "O", "O", "O", "O", "O", "O", "Nb", "Nb", "Nb", "Nb", "Nb", "Nb", "Nb", "Nb", "Ga", "Ir", "Ir", "Ir", "Ir", "Ir", "Ir", "Ir", "Ir", "Ir", "Nb", "Nb", "Nb", "Nb", "Nb", "Nb", "Nb", "Nb", "Nb", "Ir", "Ir", "Ir", "Ir", "Ir", "Ir", "Ir", "Ir", "Ir", "Nb", "Nb", "Nb", "Nb", "Nb", "Nb", "Nb", "Nb", "Nb"], "cartesian_positions_angstrom": [[-11.609, 0.853, -14.879], [-8.65, 0.112, -14.888], [-10.925, 3.624, -14.878], [-7.992, 2.905, -14.846], [-1.516, 4.308, -14.75], [-2.2, 1.522, -14.688], [-4.411, 4.975, -14.709], [-5.139, 2.172, -14.678], [-7.363, 5.631, -14.673], [-9.75, 1.822, -13.426], [-6.203, 3.893, -13.09], [-3.229, 3.256, -13.091], [-12.35, 2.635, -12.934], [-9.244, 4.526, -12.961], [-7.151, 1.05, -12.875], [-4.146, 0.496, -12.751], [-2.717, 6.04, -12.758], [-12.108, 5.499, -12.744], [-1.589, 3.891, -11.762], [-10.898, 3.973, -11.717], [-4.654, 3.838, -11.677], [-7.684, 3.906, -11.66], [-7.541, 0.224, -10.887], [-4.506, 0.246, -10.769], [-1.498, 0.078, -10.725], [-10.646, 0.006, -10.714], [-12.189, 2.285, -9.99], [-1.546, 3.338, -10.012], [-10.673, 3.308, -10.03], [-4.584, 3.276, -9.963], [-7.64, 3.277, -9.968], [-9.173, 2.3, -9.832], [-3.035, 2.325, -9.779], [-6.114, 2.308, -9.772], [-9.092, 0.386, -9.675], [-6.066, 0.401, -9.606], [-12.129, 0.392, -9.563], [-3.002, 0.415, -9.54], [-7.594, 4.711, -8.806], [-10.602, 4.698, -8.815], [-4.564, 4.694, -8.777], [-1.524, 4.676, -8.758], [-7.605, 0.615, -8.148], [-4.554, 0.618, -8.11], [-10.656, 0.62, -8.119], [-1.515, 0.619, -8.109], [-9.117, 4.896, -7.407], [-12.152, 4.905, -7.399], [-6.077, 4.894, -7.389], [-3.038, 4.885, -7.38], [-12.147, 2.963, -7.149], [-9.106, 2.965, -7.107], [-6.079, 2.964, -7.084], [-3.043, 2.962, -7.075], [-7.596, 1.94, -6.823], [-10.628, 1.957, -6.821], [-1.515, 1.964, -6.811], [-4.561, 1.949, -6.804], [-1.516, 5.236, -6.238], [-10.635, 5.233, -6.251], [-7.601, 5.242, -6.247], [-4.558, 5.244, -6.24], [-10.634, 1.511, -5.036], [-7.597, 1.497, -5.036], [-4.558, 1.494, -5.025], [-1.514, 1.508, -5.032], [-1.519, 4.751, -4.484], [-10.634, 4.751, -4.484], [-7.596, 4.751, -4.484], [-4.557, 4.751, -4.484], [-12.153, 3.757, -4.196], [-9.115, 3.757, -4.196], [-6.076, 3.757, -4.196], [-3.038, 3.757, -4.196], [-12.153, 1.848, -3.866], [-9.115, 1.848, -3.866], [-6.076, 1.848, -3.866], [-3.038, 1.848, -3.866], [-1.519, 6.085, -3.178], [-10.634, 6.085, -3.178], [-7.596, 6.085, -3.178], [-4.557, 6.085, -3.178], [-10.634, 2.013, -2.462], [-7.596, 2.013, -2.462], [-4.557, 2.013, -2.462], [-1.519, 2.013, -2.462], [-10.634, 0.123, -1.775], [-7.596, 0.123, -1.775], [-4.557, 0.123, -1.775], [-1.519, 0.123, -1.775], [-12.153, 4.341, -1.445], [-9.115, 4.341, -1.445], [-6.076, 4.341, -1.445], [-3.038, 4.341, -1.445], [-10.634, 3.348, -1.156], [-7.596, 3.348, -1.156], [-4.557, 3.348, -1.156], [-1.519, 3.348, -1.156], [-12.153, 0.476, -0.616], [-9.115, 0.476, -0.616], [-6.076, 0.476, -0.616], [-3.038, 0.476, -0.616], [-10.634, 2.88, 0.616], [-7.596, 2.88, 0.616], [-4.557, 2.88, 0.616], [-1.519, 2.88, 0.616], [-12.153, 0.008, 1.156], [-9.115, 0.008, 1.156], [-6.076, 0.008, 1.156], [-3.038, 0.008, 1.156], [-12.153, 5.143, 1.445], [-9.115, 5.143, 1.445], [-6.076, 5.143, 1.445], [-3.038, 5.143, 1.445], [-12.153, 3.233, 1.775], [-9.115, 3.233, 1.775], [-6.076, 3.233, 1.775], [-3.038, 3.233, 1.775], [-12.153, 1.343, 2.462], [-9.115, 1.343, 2.462], [-6.076, 1.343, 2.462], [-3.038, 1.343, 2.462], [-10.634, 3.399, 3.178], [-7.596, 3.399, 3.178], [-4.557, 3.399, 3.178], [-1.519, 3.399, 3.178], [-10.634, 1.509, 3.866], [-7.596, 1.509, 3.866], [-4.557, 1.509, 3.866], [-1.519, 1.509, 3.866], [-12.153, 5.727, 4.196], [-9.115, 5.727, 4.196], [-6.076, 5.727, 4.196], [-3.038, 5.727, 4.196], [-10.634, 4.734, 4.484], [-7.596, 4.734, 4.484], [-4.557, 4.734, 4.484], [-1.519, 4.734, 4.484], [-12.152, 1.858, 5.036], [-9.114, 1.844, 5.037], [-6.082, 1.847, 5.033], [-3.037, 1.861, 5.026], [-10.634, 4.251, 6.251], [-7.6, 4.248, 6.239], [-4.558, 4.238, 6.24], [-1.514, 4.24, 6.247], [-6.082, 1.39, 6.812], [-3.035, 1.405, 6.804], [-9.122, 1.398, 6.822], [-12.153, 1.413, 6.823], [-4.554, 0.392, 7.075], [-1.518, 0.39, 7.084], [-10.642, 0.388, 7.106], [-7.603, 0.392, 7.152], [-6.078, 4.597, 7.381], [-3.038, 4.588, 7.389], [-9.117, 4.578, 7.4], [-12.152, 4.584, 7.409], [-6.084, 2.735, 8.111], [-9.092, 2.734, 8.122], [-3.042, 2.737, 8.112], [-12.145, 2.736, 8.149], [-7.592, 4.804, 8.759], [-4.552, 4.786, 8.777], [-10.666, 4.782, 8.817], [-1.522, 4.769, 8.809], [-4.595, 2.937, 9.543], [-7.621, 2.96, 9.568], [-1.531, 2.949, 9.607], [-10.656, 2.965, 9.677], [-1.484, 1.041, 9.772], [-4.563, 1.027, 9.784], [-10.576, 1.051, 9.833], [-12.11, 0.074, 9.972], [-3.014, 0.075, 9.966], [-9.077, 0.043, 10.034], [-7.57, 6.14, 10.016], [-7.56, 1.068, 10.005], [-9.104, 3.348, 10.719], [-6.098, 3.276, 10.729], [-3.092, 3.105, 10.772], [-12.209, 3.118, 10.888], [-1.43, 5.57, 11.663], [-4.464, 5.642, 11.68], [-10.376, 5.506, 11.721], [-7.528, 5.585, 11.766], [-9.158, 3.989, 12.75], [-6.4, 3.448, 12.761], [-3.453, 2.862, 12.756], [-12.599, 2.309, 12.874], [-12.025, 4.965, 12.973], [-7.402, 0.724, 12.933], [-4.368, 0.102, 13.094], [-2.913, 5.594, 13.091], [-10.0, 1.538, 13.431], [-1.754, 3.856, 14.675], [-2.458, 1.186, 14.681], [-4.705, 4.511, 14.712], [-5.397, 1.836, 14.69], [-7.6, 5.18, 14.754], [-11.759, 0.454, 14.849], [-10.342, 5.864, 14.884], [-11.101, 3.247, 14.891], [-8.14, 2.505, 14.883], [-9.978, 1.493, 16.787], [-0.757, 2.17, 16.778], [-3.562, 2.84, 16.727], [-6.366, 3.52, 16.768], [-9.258, 4.196, 16.831], [-12.228, 4.873, 16.804], [-2.928, 5.566, 16.735], [-4.198, 0.129, 16.712], [-7.009, 0.796, 16.786], [-10.381, 5.904, 18.678], [-11.745, 0.471, 18.69], [-2.478, 1.151, 18.69], [-5.325, 1.821, 18.694], [-8.173, 2.49, 18.698], [-11.059, 3.171, 18.698], [-1.79, 3.865, 18.71], [-4.664, 4.552, 18.705], [-7.506, 5.216, 18.684], [-9.895, 1.472, 20.61], [-0.673, 2.149, 20.601], [-3.64, 2.846, 20.604], [-6.452, 3.513, 20.676], [-9.241, 4.203, 20.653], [-12.095, 4.897, 20.584], [-2.913, 5.573, 20.557], [-4.284, 0.122, 20.62], [-7.089, 0.802, 20.661]]}}], "notes_on_the_results": {"notes": ["at electron barriers under 0.31 eV the Fermi level is inside r²SCAN's own conduction band, whose electrons may hold the barrier up", "the search could add or remove atoms at the chemical potentials given, as if from a reservoir, and the interface energy includes what that gained; had the two crystals been their only source, with pure elements left over, the same cells would give 1.40 J/m², or less if those elements reacted in turn", "the valence edge is the highest level on the k-mesh, without spin–orbit coupling, so the gap and the hole barrier may be a little over this method's converged values"]}, "run_times": ["structure search with the learned potential PET-MAD, 4 runs (163 to 231 atoms): 586 to 1,410 s each on 16 vCPUs (AMD EPYC, Intel Xeon).", "r²SCAN relaxation (231 atoms): 818 s on 16 vCPUs (AMD EPYC).", "r²SCAN single point (231 atoms): 1,590 s on 16 vCPUs (AMD EPYC)."]}